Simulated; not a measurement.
{"formula": "CdBeS2", "space_group": "I-42d", "property": "point defect", "of": {"defect": "Be vacancy"}, "method": {"name": "HSE06 supercell at one k-point, with the atoms held where r²SCAN left them after a search in PBEsol, and corrected for its size", "program": "VASP 6.6.1, with our DFT code for the band gap and the permittivities, and pydefect 0.10.1 for the correction", "known_error": "This sort of defect wasn't checked systematically, but donors' levels deeper than 0.1 eV were 0.3 eV from measured ones on average, and anion vacancies' 0.5 eV; it binds localised holes less deeply than our study in r²SCAN, by up to 2 eV in the widest gaps."}, "notes": ["Charges from +4 to −2 were calculated, in a supercell of 48 atoms whose images lie 10.0 Å apart. There, at one mean-value k-point, away from Γ, VASP relaxed 41 defect structures with PBEsol, and then, with r²SCAN, the best at each charge that the defect held. A relaxation stops, often at its first step in the second functional, once it is predicted to gain under 4 meV more in the first or 8 meV in the second, and that gain is counted. One that runs out of steps may have up to 50 meV left. The size correction (after Kumagai and Oba) uses a static permittivity of 8.9 to 9.0 by axis.", "At a charge of 0 or above, the vacancy's holes can bond the anions around it in many ways. So further starting structures brought those anions together, or moved one towards the empty site. The most promising new structures, if any, were also relaxed in r²SCAN, and count where it finds them clearly lower. A still lower one isn't ruled out.", "Only the nearest neighbours are listed, so longer bonds may be left out.", "The remaining notes are on the crystal's structure and ground state.", "The gap in r²SCAN is typically 20 to 30% too narrow, by our tests."], "caution": "Some of these results are doubtful; see the notes after them.", "values": {"host_band_gap_eV": 3.52, "stable_charges": [2, 0, -2], "transition_levels": [{"charges": "+2/0", "above_valence_band_eV": 0.79, "below_conduction_band_eV": 2.73}, {"charges": "0/-2", "above_valence_band_eV": 1.34, "below_conduction_band_eV": 2.18}]}, "structure": {"cell": {"a": 5.47, "c": 10.183}, "sites": [["Cd", "4a", 0, 0, 0], ["Be", "4b", 0, 0, 0.5], ["S", "8d", 0.3137, 0.25, 0.125]], "relaxed_in": "r²SCAN", "starting_structure": "a calculated one from the Alexandria database"}, "ground_state": {"method": "r²SCAN", "program": "our DFT code", "energy_above_hull_meV_per_atom": 36, "magnetic_order": "none"}, "notes_on_the_results": {"notes": ["VASP then ran HSE06 on eight of the defect's structures and on the perfect cell, with the atoms held. Those are the states that were stable in r²SCAN or might become so, and the hybrid hasn't tested any other charge. The valence-band top is the perfect cell's highest level, moved by r²SCAN's step from its k-point to the true top, and the gap of 3.5 eV is HSE06's by our DFT code.", "As the Fermi level rises through the gap, the defect's charge goes from +2 to 0, then −2. (+2/0) lies 0.79 eV above the valence-band top and 2.73 eV below the conduction-band bottom. It takes more than one electron at once (negative U), and there the charge +1 lies 0.28 eV higher. (0/−2) lies 1.34 eV above the valence-band top and 2.18 eV below the conduction-band bottom. It takes more than one electron at once (negative U), and there the charge −1 lies 0.17 eV higher.", "Counting from the valence-band top, the study from r²SCAN's energies, in the same gap, has (+2/0) at 0.72 eV; (0/−1) unsettled at 1.14 eV; (−1/−2) at 1.48 eV. That study's energy at a charge of −1 isn't plain r²SCAN's, whose self-interaction tends to spread a carrier. The trapped hole's energy is taken from its orbital, as calculated in the same structure without that carrier.", "At a charge of −2, its 4 nearest S (at first 2.13 Å away) move about 0.05 Å outwards. At a charge of 0, one S atom nearby moves 1.1 Å, and then has 1 S at 2.11 Å. At a charge of +2, one S atom nearby moves 1.7 Å towards the site, and then has 2 S at 2.09 Å.", "With self-interaction taken out, the study in r²SCAN traps a hole 1.48 eV from the valence-band top, at a charge of −1. Methods can differ by half an eV or more on such a carrier, even on one structure.", "HSE06 often makes so wide a gap too narrow, by a few tenths of an eV or, in the widest, by over 2 eV, so levels may lie further from one edge or both than is given, and one just inside the true gap may be missed."]}, "run_times": {"this_property": ["Our DFT code, r²SCAN single point (8 atoms, 75 k-points): 7 s on 4 vCPUs (Intel Xeon).", "Our DFT code, HSE06 single point (8 atoms, 75 k-points): 28 s on 16 vCPUs (Intel Xeon).", "Our DFT code, r²SCAN single point with band energies (8 atoms, 147 k-points, bands at 4 k-points): 8 s on 4 vCPUs (Intel Xeon).", "Our DFT code, r²SCAN DFPT Γ-point phonons, permittivity and Born charges with their ground state (8 atoms, 5×5×5 k-mesh, further k-points of its own for the field's response): 19 s on 16 vCPUs (AMD EPYC).", "pydefect, finite-size charge corrections, 51 runs: 2 to 5 s each on 4 vCPUs (Intel Xeon), summing to 2.3 min.", "Its runs, timed or not, include those on the perfect crystal, and the semilocal search for the defect's structures."]}}